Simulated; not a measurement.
{"series": "CH3C(CH2)C(CH2)CH2*, on the clean faces of conductors", "what_changes": "the face", "about": "These values are gathered from the members' own records, and the series may have further members that aren't given here. A pair of members is compared in the methods that have both. The methods disagree on it if two put it in opposite orders, each by more than any stated margin, and it's otherwise too close to tell if one is within that margin. Signs are counted likewise. A percentage is null where the mean size is within the margin. Agreement between methods doesn't show that they're right.", "quantities": [{"quantity": "the energy of 6 CH4(g) → CH3C(CH2)C(CH2)CH2* + 7.5 H2(g), in eV", "methods_and_checks": ["Plane-wave PAW DFT. rev-vdW-DF2 made the structures and vibrations, from starts that learned potentials proposed, and r²SCAN+rVV10, optB88-vdW and RPBE are single points on those structures. optB88-vdW is close kin to rev-vdW-DF2, so their agreement shows little, and RPBE has no dispersion, so it binds large fragments too weakly. A star marks what is adsorbed. Each fragment is alone in its cell on a clean face, where a film that grows is crowded and rough. Energies are electronic, with no zero-point energy unless they say so. Against 9 binding energies of H, O and small molecules on Ru, Rh and Ir, derived from measurements, the mean absolute error was 0.33 eV (29% of the mean size) in rev-vdW-DF2, 0.49 (43%) in r²SCAN+rVV10, 0.33 (29%) in optB88-vdW and 0.29 (25%) in RPBE. In rev-vdW-DF2, all of them were too strong. RPBE's error is mostly that of NH₃ and two alkanes, which it binds too weakly or not at all. In rev-vdW-DF2, 7 differences between them of over 0.2 eV (0.61 on average) were 25% off, and 100% had the right sign. So rev-vdW-DF2 missed our pass mark (0.2 eV and 25%, with differences under 50% off and 85% right in sign). Trends between faces are barely tested. No measured case had a halogen, a precursor or a large ligand, or was on Mo or a compound."], "members": [{"member": "CsCl-type RuSi(110)", "rev-vdW-DF2": 5.12, "r²SCAN+rVV10": 5.79, "optB88-vdW": 5.12, "RPBE": 7.44}, {"member": "Ru(10-15)", "rev-vdW-DF2": 3.07, "r²SCAN+rVV10": 3.38, "optB88-vdW": 3.16, "RPBE": 5.39}, {"member": "RuAl(100)", "rev-vdW-DF2": 4.3, "r²SCAN+rVV10": 5.21, "optB88-vdW": 4.13, "RPBE": 6.12}], "agreement": {"margin": 0.05, "all methods but RPBE": {"on_each_member's_sign": {"agree": 3, "disagree": 0}, "on_each_pair's_order": {"agree": 3, "disagree": 0}}, "all methods": {"on_each_member's_sign": {"agree": 3, "disagree": 0}, "on_each_pair's_order": {"agree": 3, "disagree": 0}}, "r²SCAN+rVV10 against rev-vdW-DF2": {"on_each_member's_sign": {"agree": 3, "disagree": 0}, "on_each_pair's_order": {"agree": 3, "disagree": 0}, "mean_difference": 0.63, "mean_absolute_difference_as_percent_of_the_mean_size": 15.1, "mean_absolute_difference_in_changes_between_members_as_percent_of_their_mean_size": 29.3}, "optB88-vdW against rev-vdW-DF2": {"on_each_member's_sign": {"agree": 3, "disagree": 0}, "on_each_pair's_order": {"agree": 3, "disagree": 0}, "mean_difference": -0.0267, "mean_absolute_difference_as_percent_of_the_mean_size": 2.1, "mean_absolute_difference_in_changes_between_members_as_percent_of_their_mean_size": 12.7}, "RPBE against rev-vdW-DF2": {"on_each_member's_sign": {"agree": 3, "disagree": 0}, "on_each_pair's_order": {"agree": 3, "disagree": 0}, "mean_difference": 2.15, "mean_absolute_difference_as_percent_of_the_mean_size": 51.7, "mean_absolute_difference_in_changes_between_members_as_percent_of_their_mean_size": 24.4}}}]}